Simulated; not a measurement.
{"formula": "Li3P", "space_group": "P6_3/mmc", "property": "point defect", "of": {"defect": "P vacancy"}, "method": {"name": "HSE06 supercell at one k-point, with the atoms held where r²SCAN left them after a search in PBEsol, and corrected for its size", "program": "VASP 6.6.1, with our DFT code for the band gap and the permittivities, and pydefect 0.10.1 for the correction", "known_error": "Seven anion vacancies' levels were 0.5 eV from measured ones on average."}, "notes": ["Charges from +3 to +1 were calculated, in a supercell of 64 atoms whose images lie 10.5 Å apart. There, at one mean-value k-point, away from Γ, VASP relaxed six defect structures with PBEsol, and then, with r²SCAN, the best at each charge that the defect held. A relaxation stops, often at its first step in the second functional, once it is predicted to gain under 4 meV more in the first or 8 meV in the second, and that gain is counted. One that runs out of steps may have up to 50 meV left. The size correction (after Kumagai and Oba) uses a static permittivity of 10.9 to 11.0 by axis.", "A shallow level's depth isn't the hybrid's own, since the model takes its mass and permittivity from the study in r²SCAN."], "caution": "Some of these results are doubtful; see the notes after them.", "values": {"host_band_gap_eV": 1.3, "stable_charges": [2, 1, 0], "further_charges_may_be_stable": true, "transition_levels": [{"charges": "+2/+1", "above_valence_band_eV": 0.35, "below_conduction_band_eV": 0.95}, {"charges": "+1/0", "above_valence_band_eV": 1.27, "below_conduction_band_eV": 0.04, "kind": "shallow donor"}]}, "structure": {"cell": {"a": 4.229, "c": 7.557}, "sites": [["Li", "2b", 0, 0, 0.25], ["Li", "4f", "1/3", "2/3", 0.5843], ["P", "2c", "1/3", "2/3", 0.25]], "relaxed_in": "r²SCAN", "starting_structure": "a measured one from the Crystallography Open Database"}, "ground_state": {"method": "r²SCAN", "program": "our DFT code", "energy_above_hull_meV_per_atom": 0, "magnetic_order": "none"}, "notes_on_the_results": {"notes": ["VASP then ran HSE06 on three of the defect's structures and on the perfect cell, with the atoms held. Those are the states that were stable in r²SCAN or might become so, and the hybrid hasn't tested any other charge. The valence-band top is the perfect cell's highest level, moved by r²SCAN's step from its k-point to the true top, and the gap of 1.3 eV is HSE06's by our DFT code.", "As the Fermi level rises through the gap, the defect's charge goes from +2 to +1, then 0. (+2/+1) lies 0.35 eV above the valence-band top and 0.95 eV below the conduction-band bottom. (+1/0) is shallow: no supercell had that charge, and a hydrogen-like model with a calculated band mass of 0.32 free-electron masses binds it by roughly 0.036 eV. No negative state was found to be stable in the gap.", "Counting from the valence-band top, the study from r²SCAN's energies, in the same gap, has (+2/+1) at 0.47 eV; (+1/0) shallow, about 0.036 eV from the conduction-band bottom by a hydrogen-like model.", "At a charge of +2, with one unpaired electron and 50% of the atoms' spin on five Li and two P, its 11 nearest Li (at first 2.44 to 2.74 Å away) move by up to 0.3 Å outwards. At a charge of +1, its 11 nearest Li (at first 2.44 to 2.74 Å away) move by up to 0.3 Å outwards and 0.1 Å inwards.", "No run was made at a charge of 0, so a deeper state there isn't ruled out. No run was made at a negative charge, since the search stops where PBEsol shows no level of the defect's own for more electrons, so such a state isn't ruled out.", "The remaining notes are on the crystal's structure and ground state.", "Learned potentials relaxed some other structures of this formula and put them higher, and DFT didn't calculate them, so one may still be lower.", "At its size, the gap in r²SCAN is typically 20 to 40% too narrow, by our tests, and can be under half the real one."]}, "run_times": {"this_property": ["Our DFT code, r²SCAN single point (8 atoms, 108 k-points): 4 s on 4 vCPUs (Intel Xeon).", "Our DFT code, HSE06 single point with band energies (8 atoms, 196 k-points, bands at 2 k-points): 25 s on 16 vCPUs (Intel Xeon).", "Our DFT code, r²SCAN single point with band energies (8 atoms, 196 k-points, bands at 4 k-points): 6 s on 4 vCPUs (Intel Xeon).", "Our DFT code, r²SCAN DFPT Γ-point phonons, permittivity and Born charges with their ground state (8 atoms, 196 k-points, further k-points of its own for the field's response): 17 s on 16 vCPUs (Intel Xeon).", "pydefect, finite-size charge corrections, 12 runs: 2 to 4 s each on 4 vCPUs, summing to 40 s.", "Its runs, timed or not, include those on the perfect crystal, and the semilocal search for the defect's structures."]}}